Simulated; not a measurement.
{"formula": "Ti2Se3", "space_group": "R-3", "property": "Bader charges", "method": {"name": "r²SCAN, with Bader's analysis of the density", "program": "our DFT code", "known_error": "In our tests on over 100 crystals, our DFT code's and VASP's mean charges of an element differed by 0.01 e in the median, and by about 0.3 e at most, in perchlorates, where our DFT code's match a calculation with all the electrons."}, "notes": ["Sites are numbered by element in the order of the structure's list, and are given only where an element's atoms differ by 0.05 e or more.", "A Bader charge is not an oxidation state: in a salt it's usually smaller, and in an alloy it also counts how the atoms share the space.", "Our own script averages the atoms' charges, and gives any maximum of the density on a bond between two like atoms of a non-metal or metalloid to those atoms.", "Electrons between the atoms, as in an electride, count as an atom's unless the density has a maximum there.", "The remaining notes are on the crystal's structure and ground state.", "Without a U, r²SCAN can turn an insulating sulfide or selenide with moments into a metal, as r²SCAN did GaV₄S₈ in our tests, though most such metals had no gap in HSE06 either.", "r²SCAN can give a metal moments that are too large, or that the real one lacks, and can choose the wrong order."], "caution": "The crystal's structure or ground state is in some doubt; see the notes after the results.", "structure": {"cell": {"a": 6.298, "c": 17.931}, "sites": [["Ti", "3a", 0, 0, 0], ["Ti", "3b", 0, 0, 0.5], ["Ti", "6c", 0, 0, 0.163], ["Se", "18f", 0.0007, 0.3375, 0.9181]], "relaxed_in": "r²SCAN", "starting_structure": "a calculated one from the Alexandria database"}, "values": {"mean_charges_e": {"Ti": 1.57, "Se": -1.05}, "charges_of_unlike_sites_e": {"Ti1": 1.52, "Ti2": 1.59, "Ti3": 1.58}, "mean_basin_volumes_Å3": {"Ti": 10.2, "Se": 27.4}}, "ground_state": {"method": "r²SCAN", "program": "our DFT code", "energy_above_hull_meV_per_atom": 3, "magnetic_order": "ferromagnetic", "kind_of_order_is_decided_in_this_method": false}, "notes_on_the_results": {"notes": ["The remaining notes are on the crystal's structure and ground state.", "The magnetic order is undecided, since the lowest states are too close to rank with confidence."]}, "run_times": {"this_property": ["Our DFT code, r²SCAN single point with Bader charges (10 atoms, 8×8×8 k-mesh, spin-polarised): 32 s on 16 vCPUs (AMD EPYC)."]}}